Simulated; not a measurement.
{"formula": "AgCuO2", "space_group": "C2/m", "property": "point defect", "of": {"defect": "N on O's site"}, "method": {"name": "r²SCAN supercell at one k-point, searched from several starting structures in PBEsol, corrected for its size, and set against HSE06's band edges", "program": "VASP 6.6.1, with our DFT code for the band edges and the permittivity, and pydefect 0.10.1 for the correction", "known_error": "Twenty-four acceptors' levels were 0.26 eV from measured ones on average, and mostly too deep; formation energies were 0.5 eV off for Schottky and Frenkel pairs, nearly all in halides, and a like calculation of neutral oxygen vacancies was 0.8 eV off; those tests had no host whose gap r²SCAN closes."}, "notes": ["Charges from +1 to −3 were calculated, in a supercell of 80 atoms whose images lie 10.2 Å apart. There, at one mean-value k-point, away from Γ, VASP relaxed 16 defect structures with PBEsol, and then, with r²SCAN, the best at each charge that the defect held. A relaxation stops, often at its first step in the second functional, once it is predicted to gain under 4 meV more in the first or 8 meV in the second, and that gain is counted. One that runs out of steps may have up to 50 meV left. The size correction (after Kumagai and Oba) uses a static permittivity of 6 to 22 by axis, from our DFT code's perturbation theory with r²SCAN. That functional gives this crystal next to no gap, so the permittivity is a rough one, from a coarse k-mesh that avoids the points of high symmetry, and with the response to a field in HSE06.", "The remaining notes are on the crystal's structure and ground state.", "A real form can lie above another if it is made at high pressure or temperature. DFT can also misrank two forms, as r²SCAN puts rutile above anatase, and hcp Co above bcc.", "r²SCAN binds monovalent Cu in oxides too weakly against divalent Cu and the metal, by about 0.1 eV for each Cu atom in our test against measurement. So it makes Cu₂O unstable against CuO and Cu, though the real one is stable."], "caution": "Some of these results are doubtful; see the notes after them.", "values": {"host_band_gap_eV": 0.89, "stable_charges": [1, -1], "further_charges_may_be_stable": true, "transition_levels": [{"charges": "+1/-1", "above_valence_band_eV": 0.11, "below_conduction_band_eV": 0.78}], "formation_energy_with_fermi_level_at_valence_band_top_eV": {"+1": 4.49, "-1": 4.71}, "formation_energy_with_fermi_level_in_mid_gap_eV": 4.26, "growth_for_these_energies": {"chemical_potentials_from_elements_at_0_K_eV": {"N": -1.03, "O": -0.33}, "in_equilibrium_with": ["N₂ gas at 1000 K and 1 bar", "solid Ag₂Cu₂O₃ from the Materials Project"]}}, "structure": {"cell": {"a": 6.18, "b": 2.781, "c": 5.909, "beta": 108.84}, "sites": [["Ag", "2a", 0, 0, 0], ["Cu", "2d", 0, 0.5, 0.5], ["O", "4i", 0.1324, 0, 0.7047]], "relaxed_in": "r²SCAN", "starting_structure": "a measured one from the Crystallography Open Database"}, "ground_state": {"method": "r²SCAN", "program": "our DFT code", "energy_above_hull_meV_per_atom": 28, "magnetic_order": "none"}, "notes_on_the_results": {"notes": ["Aligned by the mean electrostatic potential, HSE06's valence-band top lies 0.77 eV below r²SCAN's, and its conduction-band bottom 0.18 eV above r²SCAN's, whose bands overlap by 0.06 eV with the supercell's settings. Since its bands meet or nearly do, r²SCAN's edges needn't be the same states as HSE06's, so whatever rests on them is rough. Unless it is said below, a deep level stays put while those edges move, so its depth changes by that edge's shift.", "The level (+1/−1) takes more than one electron at once, but there the charge 0 lies 0.01 eV higher by a hydrogen-like estimate, so near that a negative U isn't shown.", "At a charge of −1, it has 2 Cu at 1.86 Å and 1 Ag at 2.10 Å, where O had 2 Cu at 1.85 Å and 1 Ag at 2.15 Å. At a charge of +1, it has 1 O at 1.44 Å and 2 Cu at 1.87 Å, where O had 2 Cu at 1.85 Å and 1 Ag at 2.15 Å (of which 1 Ag is now 2.39 Å away), and lies 0.5 Å off the site.", "By these energies the crystal can't form from O₂ at 1000 K and 1 bar (−1.10 eV for O), so the growth that needs the least of that gas is taken, whether or not it is the best.", "The level (+1/−1) lies inside r²SCAN's own valence band, and would leave the gap if it moved with that edge to HSE06's. The level (+1/−1) lies so near the valence-band top that the charge +1 may not be stable. Only the nearest neighbours are listed, so longer bonds may be left out.", "The remaining notes are on the crystal's structure and ground state.", "The crystal lies 28 meV per atom above another structure of this formula, in space group P6_3/mmc.", "The ground state's bands, in r²SCAN, touch or overlap only slightly, and that functional can close a real gap."]}, "run_times": {"this_property": ["Our DFT code, r²SCAN single point (4 atoms, 192 k-points): 5 s on 4 vCPUs (AMD EPYC).", "Our DFT code, r²SCAN single point (4 atoms, 4,608 k-points): 12 s on 16 vCPUs (AMD EPYC).", "Our DFT code, HSE06 single point with band energies (4 atoms, 300 k-points, bands at 6 k-points): 68 s on 16 vCPUs (AMD EPYC).", "Our DFT code, HSE06 single point (4 atoms, 300 k-points): 33 s on 16 vCPUs (AMD EPYC).", "Our DFT code, r²SCAN single point with band energies (4 atoms, 432 k-points, bands at 4 k-points): 7 s on 4 vCPUs (AMD EPYC).", "Our DFT code, r²SCAN DFPT permittivity and Born charges with their ground state, stopped by an error (4 atoms, 192 k-points): 45 s on 16 vCPUs (AMD EPYC).", "Our DFT code, HSE06 DFPT permittivity and Born charges with their ground state (4 atoms, 192 k-points): 8.1 min on 16 vCPUs (AMD EPYC).", "Our DFT code, r²SCAN DFPT Γ-point phonons with their ground state (4 atoms, 192 k-points): 5.2 min on 4 vCPUs (AMD EPYC).", "pydefect, finite-size charge corrections, 15 runs: 2 to 5 s each on 4 vCPUs (Intel Xeon), summing to 44 s.", "Its runs, timed or not, include those on the perfect crystal, and any on an element, but not those behind its hull of competing phases."]}}